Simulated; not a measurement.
{"material": "amorphous Ga₅₂In₃₉Zn₉ oxide", "family": "amorphous oxide semiconductors", "design": {"base": "Ga", "second": "Zn", "second_percent": 9, "third": "In", "third_percent": 39, "fourth": null, "fourth_percent": 0}, "nominal_atomic_percent": {"Ga": 21.18, "In": 15.89, "O": 59.27, "Zn": 3.67}, "method": "One cell of this glass, which learned potentials quenched from the melt and DFT then relaxed. One cell's values scatter about the glass's. Springs kept the hot anions from pairing. So fast a quench leaves more disorder than a real glass has, and the composition may really crystallise or unmix. VASP then calculated the cells in r²SCAN+rVV10 at one k-point, without spin. A cell counts as relaxed if no force is over 0.15 eV/Å. A learned potential proposes how the ions follow a strain or a field, and directions in which it slides are pinned. That can leave one cell's modulus a fifth too high. The moduli are Voigt's averages, an upper bound. Neighbours are counted within 1.32 times the cation's usual distance to its three nearest anions, and their means are over the cations. The mean bond length averages each kind of bond's median. The formation energy is from the elements' crystals and molecules, whose runs had their own cutoff and k-meshes, with no correction. The electrons' responses are plain r²SCAN's. ε∞ is from our DFT code, by perturbation theory on a 3×3×3 mesh, with the cells as VASP had relaxed them. The ions' part of κ is VASP's, with Born charges from a finite field at one k-point. The spectrum is VASP's, of independent electrons on a 3×3×3 mesh, with the empty bands raised by HSE06's shift. Tauc's line is fitted where α is 30,000 to 200,000 per cm, and no gap is given where it ends well below the cells' lowest transitions. The index is at 633 nm, from our DFT code's ε∞, with that spectrum's dispersion.", "check_against_measurements": {"summary": "Against measurements on dense films and bulk glasses of oxides and oxynitrides, this method's mean error, and its root-mean-square error in a change, were: density 1% low and 5% (45 cases); Young's modulus 18% low and 21% (29 cases); index 1% high and 3% (34 cases); dielectric constant κ 3% low and 37% (76 cases); Tauc gap 13% low and 23% (31 cases, and 1 with no value). Over amorphous materials of all sorts, they were 1% high and 2% for 50 bond lengths, and 1% high and 13% for 53 coordination numbers. No formation energy or thermal conductivity was compared. Those cases had ε∞ from VASP's finite field at one k-point, so the index and κ with our DFT code's ε∞ haven't been compared with measurements.", "properties": {"density": {"bar": "met", "least_change_taken_as_resolved": "12%"}, "Young's modulus": {"bar": "missed, with an error in a change of 21% (23% among films), against a bar of 11% and 64% for predicting no change", "least_change_taken_as_resolved": "26%"}, "refractive index": {"bar": "missed, with an error in a change of 4.1% among films, against a bar of 3.5% and 19% for predicting no change", "least_change_taken_as_resolved": "7%"}, "dielectric constant κ": {"bar": "missed, with an error in a change of 37% (45% among films), against a bar of 15% and 90% for predicting no change", "least_change_taken_as_resolved": "57%"}, "mean bond length": {"bar": "missed, with an error in a change of 2.7% among films, against a bar of 2% and 22% for predicting no change", "least_change_taken_as_resolved": "4%"}, "mean coordination number": {"bar": "missed, with an error in a change of 13% (15% among films), against a bar of 10% and 69% for predicting no change", "least_change_taken_as_resolved": "17%"}}}, "atoms_in_the_cell": {"Ga": 22, "In": 16, "O": 60, "Zn": 3}, "density_g_per_cm3": 6.102, "youngs_modulus_gpa": 120.65, "mean_coordination": 5.146, "mean_bond_length_angstrom": 2.03, "formation_energy_ev_per_atom": -1.887, "static_dielectric_constant": 14.058, "refractive_index": 2.067, "bulk_modulus_gpa": 110.924, "shear_modulus_gpa": 45.745, "electronic_dielectric_constant": 4.084, "hse06_gap_between_levels_at_gamma_ev": 2.482, "failures": [], "structure_from_the_learned_potential": {"cubic_cell_side_angstrom": 10.752, "positions_angstrom": {"Ga": [[6.867, 9.001, 3.73], [10.583, 7.892, 10.057], [4.46, 3.85, 5.58], [3.981, 3.815, 8.805], [3.297, 0.708, 5.763], [8.275, 5.715, 9.364], [8.621, 3.082, 4.864], [5.633, 5.615, 0.276], [8.919, 0.826, 7.107], [6.186, 1.377, 4.936], [7.989, 7.558, 1.479], [3.779, 4.558, 2.497], [0.774, 4.719, 10.0], [0.362, 1.193, 4.676], [3.184, 6.346, 6.25], [5.278, 9.924, 0.264], [8.836, 2.651, 9.828], [1.255, 10.057, 7.999], [5.401, 6.596, 7.992], [5.208, 2.396, 0.68], [4.258, 9.002, 6.884], [2.06, 10.609, 0.095]], "In": [[10.681, 2.623, 1.946], [7.83, 8.259, 7.244], [7.77, 4.165, 2.236], [0.749, 2.729, 7.553], [0.17, 6.527, 7.244], [3.707, 8.08, 1.804], [5.527, 6.565, 4.37], [10.534, 9.915, 2.075], [2.049, 8.726, 4.652], [1.012, 4.638, 4.605], [8.004, 10.069, 10.049], [5.826, 1.286, 8.148], [2.915, 1.231, 2.693], [7.843, 0.903, 2.25], [8.74, 6.264, 4.584], [0.739, 6.363, 1.92]], "O": [[6.923, 9.003, 0.885], [7.854, 4.598, 5.563], [8.666, 8.833, 3.132], [7.353, 6.279, 0.117], [4.457, 2.086, 4.882], [4.303, 6.004, 1.449], [2.492, 9.731, 6.603], [2.235, 5.282, 3.052], [9.114, 0.062, 0.814], [2.165, 4.045, 8.808], [10.664, 0.543, 7.812], [10.112, 5.963, 9.177], [1.239, 0.942, 1.394], [2.792, 4.548, 5.872], [7.237, 2.507, 3.679], [3.106, 10.581, 4.136], [4.253, 8.303, 10.576], [6.084, 0.879, 1.091], [5.427, 8.123, 2.969], [7.778, 3.948, 9.051], [5.001, 4.623, 3.909], [4.904, 5.372, 9.348], [0.769, 9.286, 0.274], [5.798, 8.377, 7.671], [3.541, 7.253, 7.87], [4.855, 0.087, 6.617], [8.168, 1.193, 8.847], [1.442, 6.519, 10.563], [4.681, 2.349, 9.686], [1.295, 2.518, 3.658], [0.896, 8.244, 8.481], [1.834, 8.172, 2.621], [9.809, 1.027, 3.161], [9.491, 7.517, 6.145], [8.372, 10.045, 6.298], [7.099, 7.729, 5.102], [1.734, 1.62, 6.079], [0.376, 10.018, 4.393], [1.529, 6.963, 5.755], [5.093, 5.688, 6.332], [3.632, 10.44, 1.18], [3.979, 7.875, 5.292], [8.7, 2.732, 0.94], [7.288, 6.244, 7.906], [6.104, 3.969, 1.012], [9.537, 3.87, 3.447], [9.784, 7.455, 0.993], [10.555, 3.123, 9.377], [9.768, 1.974, 5.807], [7.168, 1.843, 6.462], [7.543, 6.174, 2.793], [0.08, 4.508, 6.51], [6.623, 0.012, 3.824], [5.066, 3.291, 7.33], [6.025, 10.413, 9.406], [10.602, 6.289, 3.797], [0.399, 4.412, 1.015], [8.913, 8.473, 9.13], [2.458, 0.094, 9.13], [3.745, 2.861, 1.745]], "Zn": [[7.01, 4.175, 7.236], [9.507, 9.178, 4.982], [2.732, 7.571, 9.586]]}}, "structure_relaxed_by_dft": {"cubic_cell_side_angstrom": 10.72, "positions_angstrom": {"Ga": [[6.836, 8.968, 3.736], [10.56, 7.868, 10.023], [4.425, 3.821, 5.538], [3.961, 3.791, 8.768], [3.291, 0.695, 5.74], [8.248, 5.694, 9.34], [8.57, 3.056, 4.886], [5.614, 5.623, 0.276], [8.903, 0.824, 7.096], [6.141, 1.352, 4.937], [7.968, 7.547, 1.497], [3.759, 4.548, 2.471], [0.765, 4.702, 9.977], [0.363, 1.187, 4.669], [3.176, 6.31, 6.219], [5.272, 9.895, 0.252], [8.801, 2.638, 9.821], [1.269, 10.03, 7.978], [5.381, 6.567, 7.963], [5.199, 2.391, 0.675], [4.273, 8.974, 6.835], [2.064, 10.604, 0.086]], "In": [[10.645, 2.607, 1.952], [7.809, 8.236, 7.228], [7.724, 4.141, 2.272], [0.744, 2.731, 7.527], [0.187, 6.513, 7.232], [3.683, 8.083, 1.794], [5.535, 6.519, 4.34], [10.529, 9.849, 2.067], [2.043, 8.686, 4.631], [0.976, 4.615, 4.581], [7.997, 10.045, 10.021], [5.827, 1.291, 8.124], [2.926, 1.233, 2.701], [7.828, 0.878, 2.252], [8.727, 6.238, 4.601], [0.741, 6.354, 1.913]], "O": [[6.908, 8.991, 0.883], [7.792, 4.597, 5.538], [8.638, 8.82, 3.12], [7.336, 6.285, 0.122], [4.407, 2.066, 4.802], [4.265, 6.007, 1.435], [2.517, 9.707, 6.584], [2.231, 5.295, 3.062], [9.119, 0.062, 0.814], [2.144, 4.039, 8.774], [10.628, 0.529, 7.827], [10.084, 5.945, 9.162], [1.235, 0.931, 1.412], [2.751, 4.507, 5.853], [7.202, 2.492, 3.669], [3.097, 10.521, 4.114], [4.262, 8.27, 10.531], [6.085, 0.874, 1.074], [5.41, 8.089, 2.949], [7.731, 3.927, 9.035], [4.995, 4.584, 3.873], [4.897, 5.334, 9.314], [0.782, 9.271, 0.24], [5.787, 8.356, 7.656], [3.528, 7.212, 7.838], [4.907, 0.105, 6.538], [8.13, 1.191, 8.822], [1.445, 6.502, 10.538], [4.662, 2.325, 9.651], [1.308, 2.518, 3.658], [0.919, 8.213, 8.446], [1.789, 8.195, 2.588], [9.774, 1.023, 3.175], [9.479, 7.514, 6.145], [8.315, 10.031, 6.271], [7.076, 7.701, 5.111], [1.73, 1.601, 6.085], [0.383, 9.986, 4.397], [1.522, 6.947, 5.726], [5.081, 5.642, 6.3], [3.631, 10.405, 1.185], [3.982, 7.838, 5.252], [8.658, 2.725, 0.965], [7.274, 6.224, 7.874], [6.076, 3.973, 1.024], [9.519, 3.864, 3.477], [9.769, 7.466, 1.009], [10.52, 3.101, 9.357], [9.765, 1.984, 5.823], [7.171, 1.881, 6.425], [7.51, 6.159, 2.809], [0.05, 4.511, 6.502], [6.58, 0.007, 3.804], [5.02, 3.24, 7.286], [6.012, 10.378, 9.35], [10.565, 6.293, 3.779], [0.382, 4.4, 1.029], [8.899, 8.445, 9.102], [2.484, 0.13, 9.087], [3.703, 2.855, 1.706]], "Zn": [[6.966, 4.164, 7.216], [9.479, 9.159, 4.974], [2.728, 7.561, 9.55]]}}, "run_times": ["r²SCAN response to a field in our DFT code, 4 runs (98 to 103 atoms): 24 to 29 s each on one H100."]}